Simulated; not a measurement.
{"formula": "Nb4InB2P", "space_group": "P-6m2", "property": "optical response and colour of a metal", "method": {"name": "r²SCAN", "program": "dft", "known_error": "In our tests on 21 metals, its reflectance near 633 nm missed the measured one by 4 percentage points in the median, but by 19 to 28 in copper, TiN and AuAl₂, and in an earlier test by 38 in VN."}, "notes": ["The spectrum is that of independent particles, without local fields or spin–orbit coupling. The free electrons' damping isn't calculated, but taken as 0.1 eV. The transitions between bands are smeared by 0.1 eV, and their lifetimes, which would smooth peaks and dips, are left out.", "A reflectance is a flat surface's at normal incidence, and the colour is that of its mirror reflection in daylight. They and ε are means over polarisations. The film is free-standing and has that mean ε, and the sunlight is AM1.5G. The sphere is far smaller than the wavelength, and a value for a range is a mean over photon energy.", "The lowest plasmon is taken as the first energy at which ε₁ rises through zero with an ε₂ under 2, or under 5 if that zero is sharp. The strongest peak of energy loss can lie far higher. Over 8 eV ε₁ often grazes zero, so the plasmon can be many eV wide, and another zero could have counted. Its energy hasn't been tested against measurement."], "values": {"unscreened_plasma_energy_of_free_electrons_eV": 2.12, "least_unscreened_plasma_energy_over_polarisations_eV": 2.03, "polarisation_of_plasmon_and_onset": "none, as they are those of the mean ε", "lowest_plasmon_eV": 19.45, "interband_onset_eV": null, "reflectance_percent": {"450 nm": 50, "550 nm": 49, "633 nm": 48, "650 nm": 49}, "permittivity_at_633_nm": {"ε1": 8.5, "ε2": 19}, "interband_ε2": {"0.5 eV": 52, "0.75 eV": 41, "1 eV": 32, "1.25 eV": 26, "1.5 eV": 24, "2 eV": 19, "3 eV": 16, "5 eV": 13}, "colour_CIELAB": {"L*": 75, "a*": 0, "b*": -1, "C*": 1}, "sunlight_absorbed_by_an_opaque_piece_percent": 48, "daylight_through_a_10_nm_film_percent": 22, "width_of_hyperbolic_range_eV": 0.0, "absorption_of_a_small_sphere_in_water_um2_per_um3": {"400 to 700 nm": 11, "700 to 1350 nm": 4.6}, "mean_interband_ε2_from_800_to_2500_nm": 34}, "structure": {"cell": {"a": 3.302, "c": 13.039}, "sites": [["Nb", "2g", 0, 0, 0.3705], ["Nb", "2h", "1/3", "2/3", 0.1814], ["In", "1a", 0, 0, 0], ["B", "2i", "2/3", "1/3", 0.2719], ["P", "1d", "1/3", "2/3", 0.5]], "relaxed_in": "r²SCAN", "starting_structure": "a calculated one from the Open Quantum Materials Database"}, "ground_state": {"method": "r²SCAN", "program": "dft", "energy_above_hull_meV_per_atom": 66, "magnetic_order": "none"}, "notes_on_the_results": {"notes": ["The free electrons' plasma energy is 2.12 eV (2.2 across c and 2.0 along c). The mean ε₁ first rises through zero at 0.25 eV, but with an ε₂ of 88 that is too damped to count as a plasmon. The lowest zero that is sharp, or has little loss, is the plasmon at 19.45 eV.", "The mean ε₂ of the transitions between bands is already over 1 at 0.3 eV, the lowest energy that is looked at, so no onset is given. A clear window, in which it stays under 1 just above the plasmon, is looked for only where the plasmon lies under 5 eV.", "At 633 nm, depending on the polarisation, it reflects 46% across c and 52% along c, a contrast of 6 points.", "The absorption of a small sphere of it in water has no strong, clear peak between 0.5 and 5 eV, but rises to 40 μm² per μm³ by 5 eV. The sphere's plasmon needs ε₁ near −3.5 and a small ε₂.", "From 5.03 eV to 5.65 eV, ε₁ is negative for one polarisation and positive for another, and that is the widest of several such stretches. But to count as hyperbolic it has to be larger in size than ε₂ in both, and no such range is 0.05 eV wide. Within that stretch it comes nearest at 5.48 eV, where ε is −4.4 + 11i across c and 1.4 + 11i along c."]}, "run_times": {"this_property": ["r²SCAN single point with independent-particle optics (8 atoms, 676 k-points, 98 bands, k·p interpolation between the k-points): 50 s on 4 vCPUs (AMD EPYC)."]}}